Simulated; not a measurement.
{"formula": "Zr2InC", "space_group": "P6_3/mmc", "property": "relaxed structure and ground state", "method": {"name": "LAK", "program": "VASP 6.6.1", "in_general": "The crystal is relaxed with density functional theory in VASP, a plane-wave PAW code, using LAK, a meta-GGA functional, with spin. DFT starts from a learned potential's guess (PET-MAD or PET-OMat) where that lies near the starting structure, and from the starting structure too where the guess goes far. A few collinear magnetic orders are tried wherever a moment survives, and the relaxation keeps the starting symmetry unless such an order lowers it. All this is at 0 K, for perfectly ordered crystals, without zero-point energy, spin–orbit coupling, a Hubbard U or long-range dispersion forces. VASP gives the energies, forces and stresses, and our own optimiser moves the atoms and the cell, with the stress corrected for the finite cutoff."}, "structure": {"cell": {"a": 3.397, "c": 15.277}, "sites": [["Zr", "4f", "1/3", "2/3", 0.5814], ["In", "2c", "1/3", "2/3", 0.25], ["C", "2a", 0, 0, 0]], "relaxed_in": "LAK", "starting_structure": "a calculated one from the Materials Project", "before_relaxation": {"space_group": "P6_3/mmc", "cell": {"a": 3.363, "c": 15.034}, "sites": [["Zr", "4f", "1/3", "2/3", 0.5823], ["In", "2c", "1/3", "2/3", 0.25], ["C", "2a", 0, 0, 0]]}}, "values": {"volume_Å3_per_atom": 19.08, "density_g_per_cm3": 6.73, "formation_energy_eV_per_atom": -0.761, "band_gap_eV": 0.0, "magnetic_order": "none"}, "notes_on_the_results": {"notes": ["Relaxed Zr₂InC: space group P6_3/mmc, 8 atoms in the primitive cell, 19.08 Å³ per atom, 6.73 g/cm³", "Neighbours: Zr has 3 C at 2.32 Å, 9 Zr (3 at 3.17 and 6 at 3.40 Å) and 3 In at 3.24 Å. In has 6 Zr at 3.24 Å and 6 In at 3.40 Å [anticuboctahedron]. C has 6 Zr at 2.32 Å [CZr₆ octahedron, angles 86 to 94°].", "Formation energy: −0.761 eV per atom, from hcp Zr (space group P6_3/mmc), tetragonal In (space group I4/mmm) and graphite (space group P6_3/mmc).", "Magnetism: no moments. No lower state came from starting with parallel spins.", "Band gap (LAK): none, so it is a metal. The density of states at the Fermi level, averaged over about 0.1 eV, is 0.26 per eV per atom."]}, "run_times": {"this_calculation": ["VASP, LAK single point, 4 runs (8 atoms): from 2.5 min (200 k-points, light settings) to 5.1 min (200 k-points, spin-polarised, light settings) on 4 vCPUs (AMD EPYC), summing to 15 min.", "The learned potential PET-OMat, finite-difference Hessian to precondition DFT's relaxation, 2 runs (8 atoms): 8 to 14 s each on 4 vCPUs.", "VASP, LAK relaxation (8 atoms, 162 k-points, 4 steps): 8.4 min on 4 vCPUs (AMD EPYC).", "VASP, LAK relaxation (8 atoms, 432 k-points, 3 steps): 3.3 min on 16 vCPUs (Intel Xeon).", "VASP, LAK single point with band energies (8 atoms, 432 k-points, bands at 96 k-points): 3.5 min on 16 vCPUs (Intel Xeon).", "Together these used 3.4 vCPU-hours."]}}